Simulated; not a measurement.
{"formula": "KInS2", "space_group": "C2/c", "property": "the band gap in LAK, TASK, mTASK or HLE17, semilocal stand-ins for a hybrid", "method": {"name": "a meta-GGA made for gaps, starting from the crystal as relaxed in r²SCAN+rVV10", "program": "VASP 6.6.1", "settings": {"functional": "LAK"}, "run_in": "LAK", "in_general": "Each meta-GGA is self-consistent on the ground state's structure and magnetic order, without spin–orbit coupling. Against measured gaps, our mean signed errors for s–p semiconductors and for insulators over 4.5 eV were: TASK +0.1 and −0.5 eV, mTASK +0.4 and +0.5, LAK −0.2 and −2.4, HLE17 −0.3 and −1.7, and r²SCAN −0.6 and −2.5. All were low for oxides with empty d shells, and TASK averaged −0.7 in oxides and fluorides. VASP gives the levels, and our own scripts find the band edges. Any check in GPAW calls Libxc through a wrapper of our own for LAK and HLE17, and makes some of its PAW files afresh."}, "values": {"band_gap_in_LAK_in_eV": 3.0, "excess_of_the_least_direct_gap_over_the_band_gap_in_LAK_in_eV": 0}, "structure": {"cell": {"a": 10.991, "b": 10.99, "c": 14.999, "beta": 101.72}, "sites": [["K", "8f", 0.0412, 0.1966, 0.3819], ["K", "8f", 0.2089, 0.4506, 0.1195], ["In", "8f", 0.0992, 0.1827, 0.6549], ["In", "8f", 0.1497, 0.4309, 0.8479], ["S", "4e", 0, 0.4336, 0.25], ["S", "4e", 0, 0.9536, 0.25], ["S", "8f", 0.0443, 0.3146, 0.9494], ["S", "8f", 0.2008, 0.0627, 0.5522], ["S", "8f", 0.2387, 0.1959, 0.2447]], "relaxed_in": "r²SCAN+rVV10", "starting_structure": "a measured one from the Crystallography Open Database"}, "notes_on_the_results": {"notes": ["Band gap in LAK, by VASP, on the structure that r²SCAN+rVV10 gave: 3.00 eV, direct, at Γ.", "Band gap in r²SCAN+rVV10 itself, by our DFT code in the ground state: 2.66 eV, direct, at Γ."]}, "run_times": {"this_calculation": ["VASP, LAK ground state and band-edge search (32 atoms, 16 k-points): 78 min on 16 vCPUs (AMD EPYC)."]}}